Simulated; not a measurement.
{"formula": "HfTiRhIr", "space_group": "F-43m", "property": "orbital make-up of the electronic states", "method": {"name": "r²SCAN, with Löwdin's projections of the states", "program": "our DFT code", "known_error": "In our tests on 61 crystals, our DFT code and VASP agreed within 0.05 eV on a centre and 1 point on a share nine times in ten, but another choice of orbitals often changes a share by 10 to 60% of itself, and typically moves a centre by 0.1 eV, or by 0.3 for an early metal's d and 0.7 for a metal's p."}, "notes": ["Our DFT code projects the states on free atoms' orbitals, made orthogonal by Löwdin's method, and our own script averages over energy, so counts and shares are approximate.", "A shell's centre is the mean energy of the middle 80% of its filled states, over all its element's atoms, and its marks are the means around their 10% and 90% points. Its count includes its share of the bonds, so a formally empty shell has one too.", "Energies are from the Fermi level, and states are counted down to −12 eV, or −17 for Hf 5d and Ti 3d. A shell may have gaps between its marks, so its centre is a mean and needn't be a level. Weight in a distant band can pull a mark far out, and the centre too.", "Densities of states are of both spins, and are converged to about 5%, except beside narrow peaks and in dips. Those at the Fermi level are averaged over about 0.1 eV, so beside a steep edge they take in its tail.", "The rest of the states lies in shells that aren't named, such as most elements' outer s, or in no orbital, as between the atoms. Most metals' empty p shells aren't projected on, so their neighbours' counts and shares take in part of that weight.", "These states are calculated without spin–orbit coupling, which would split Hf 5d and Ir 5d."], "structure": {"cell": {"a": 6.366}, "sites": [["Hf", "4a", 0, 0, 0], ["Ti", "4b", 0.5, 0.5, 0.5], ["Rh", "4c", 0.25, 0.25, 0.25], ["Ir", "4d", 0.75, 0.75, 0.75]], "relaxed_in": "r²SCAN", "starting_structure": "a calculated one from the Alexandria database"}, "values": {"filled_shells": {"Hf 5d": {"electrons_per_atom": 3.0, "centre_eV": -3.72, "lower_mark_eV": -5.6, "upper_mark_eV": -1.0}, "Ti 3d": {"electrons_per_atom": 2.7, "centre_eV": -2.82, "lower_mark_eV": -5.2, "upper_mark_eV": -0.2}, "Rh 4d": {"electrons_per_atom": 8.4, "centre_eV": -3.36, "lower_mark_eV": -5.1, "upper_mark_eV": -1.4}, "Ir 5d": {"electrons_per_atom": 7.9, "centre_eV": -3.89, "lower_mark_eV": -5.2, "upper_mark_eV": -2.1}}, "states_at_the_fermi_level_per_eV_per_atom": 1.06, "mean_states_per_eV_per_atom_in_ranges_from_the_fermi_level": {"−1.5 to 0 eV": 0.44, "−0.3 to 0 eV": 0.95, "0 to 0.3 eV": 1.17, "0 to 1.5 eV": 1.52}, "shares_at_the_fermi_level_percent": {"Ti 3d": 36, "Rh 4d": 24, "Hf 5d": 14, "Ir 5d": 13, "the rest": 12}, "states_at_the_fermi_level_per_eV_per_atom_of_its_element": {"Hf 5d": 0.6, "Ti 3d": 1.53, "Rh 4d": 1.0, "Ir 5d": 0.57}}, "ground_state": {"method": "r²SCAN", "program": "our DFT code", "energy_above_hull_meV_per_atom": 94, "magnetic_order": "none"}, "notes_on_the_results": {"notes": ["Within 1.5 eV of the Fermi level the density of states, per eV and atom and averaged over about 0.1 eV, is highest (2.21) at +1.05 eV. It stays above half of that from +0.03 to +1.48 eV. Within 1.5 eV of the Fermi level it is lowest (0.18) at −0.80 eV."]}, "run_times": {"this_property": ["Our DFT code, r²SCAN single point with density of states (4 atoms, 10×10×10 k-mesh, 18×18×18 k-mesh for the density of states): 23 s on 4 vCPUs (AMD EPYC)."]}}